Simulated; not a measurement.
{"formula": "YSc3O6", "space_group": "Ia-3", "property": "point defect", "of": {"defect": "interstitial H"}, "method": {"name": "DD-RSH-CAM supercell at one k-point, with the atoms relaxed from where r²SCAN left them after a search in PBEsol, and corrected for its size, with r²SCAN's changes of energy in a larger supercell of 160 atoms", "program": "VASP 6.6.1, with our DFT code for the band gap and the permittivities, and pydefect 0.10.1 for the correction", "known_error": "Hydrogen's levels were 0.13 eV from measured ones on average in eight semiconductors, though in wide gaps it came out deep where a shallow state is also seen; those tests had no larger supercell and no relaxation in the hybrid."}, "notes": ["Only its likeliest places were calculated, so a lower one may have been missed. Only the nearest neighbours are listed, so longer bonds may be left out.", "In our tests on nine oxides of Zn, Cd or main-group metals, DD-RSH-CAM's gap was always wider than the measured one, by 0.7 eV on average. So this gap may be too wide, and levels may lie nearer one edge or both than is given.", "The remaining notes are on the crystal's structure and ground state.", "The gap in r²SCAN is typically 20 to 30% too narrow, by our tests."], "values": {"host_band_gap_eV": 7.06, "stable_charges": [1, -1], "transition_levels": [{"charges": "+1/-1", "above_valence_band_eV": 4.56, "below_conduction_band_eV": 2.51}]}, "structure": {"cell": {"a": 10.032}, "sites": [["Y", "8a", 0, 0, 0], ["Sc", "24d", 0.2804, 0, 0.25], ["O", "48e", 0.1022, 0.1484, 0.6318]], "relaxed_in": "r²SCAN", "starting_structure": "an ordered model of a disordered alloy, made by putting other elements into a structure from the Materials Project or the Crystallography Open Database and relaxing it with the learned potential PET-OMat"}, "ground_state": {"method": "r²SCAN", "program": "our DFT code", "energy_above_hull_meV_per_atom": 33, "magnetic_order": "none"}, "notes_on_the_results": {"notes": ["Charges from +1 to −1 were calculated, in a supercell of 80 atoms whose images lie 10.0 Å apart. There, at one mean-value k-point, away from Γ, VASP relaxed 13 defect structures with PBEsol, and then, with r²SCAN, the best at each charge that the defect held. A relaxation stops, often at its first step in the second functional, once it is predicted to gain under 4 meV more in the first or 8 meV in the second, and that gain is counted. One that runs out of steps may have up to 50 meV left. The size correction (after Kumagai and Oba) uses a static permittivity of 17.1.", "VASP then relaxed the perfect cell and four of the defect's structures in DD-RSH-CAM, on the same lattice. The perfect cell's atoms moved by up to 0.02 Å, which gained 0.10 eV, and the defect's structures were given the same moves beforehand. The valence-band top is the perfect cell's highest level, moved by r²SCAN's step from its k-point to the true top. The gap of 7.06 eV is DD-RSH-CAM's by our DFT code on r²SCAN's structure, plus the 0.07 eV by which relaxing widened it at the cell's k-point. DD-RSH-CAM's share of exact exchange falls from 100% at short range to 24% at long range, which is the inverse of the crystal's electronic permittivity, and is half way between at 0.3 Å.", "With r²SCAN, VASP also relaxed the states that are stable or nearly so in a larger supercell, of 160 atoms whose images lie 14.2 Å apart, and corrected them likewise. That changed their energies by 0.00 eV at +1, 0.00 eV at 0 and −0.05 eV at −1. DD-RSH-CAM wasn't run in that cell, and its energies at those charges are given the same changes.", "As the Fermi level rises through the gap, the defect's charge goes from +1 to −1. (+1/−1) lies 4.56 eV above the valence-band top and 2.51 eV below the conduction-band bottom. It takes more than one electron at once (negative U), and there the charge 0 lies 1.67 eV higher.", "Counting from the valence-band top, the study from r²SCAN's energies, in HSE06's gap of 5.4 eV, has (+1/−1) at 3.44 eV. That puts (+1/−1) 1.97 eV below HSE06's conduction-band bottom.", "At a charge of +1, it has 1 O at 0.99 Å. At a charge of −1, it has 3 Sc at 2.15 Å, 1 Y at 2.20 Å and 6 O at 2.35 to 2.47 Å.", "The defect's own relaxation in DD-RSH-CAM gained 0.07 eV at +1, 0.06 eV at 0 and 0.01 eV at −1.", "From H₂ gas at 1000 K and 1 bar, whatever else that would form, H⁺ costs −2.99 eV with the Fermi level at the valence-band top."]}, "run_times": {"this_property": ["Our DFT code, r²SCAN DFPT permittivity and Born charges with their ground state (40 atoms, 3×3×3 k-mesh, further k-points of its own for the field's response): 27 s on 16 vCPUs (AMD EPYC).", "Our DFT code, RPA@r²SCAN dielectric matrix at one q-point with its ground state (40 atoms, 1 k-point, 2,106 empty bands, 100 eV screening cutoff): 77 s on 16 vCPUs (AMD EPYC).", "Our DFT code, DD-RSH-CAM single point (40 atoms, 3×3×3 k-mesh): 69 s on 16 vCPUs (AMD EPYC).", "Our DFT code, DD-RSH-CAM's screened stand-in single point with band energies (40 atoms, 3×3×3 k-mesh, bands at 4 k-points): 5.2 min on 16 vCPUs (Intel Xeon).", "Our DFT code, r²SCAN single point (40 atoms, 3×3×3 k-mesh): 6 s on 16 vCPUs (AMD EPYC).", "Our DFT code, HSE06 single point with band energies (40 atoms, 3×3×3 k-mesh, bands at 4 k-points): 2.9 min on 16 vCPUs (AMD EPYC).", "Our DFT code, r²SCAN single point with band energies (40 atoms, 32 k-points, bands at 4 k-points): 40 s on 4 vCPUs (Intel Xeon Platinum 8259CL).", "Our DFT code, r²SCAN DFPT Γ-point phonons, permittivity and Born charges with their ground state (40 atoms, 3×3×3 k-mesh, further k-points of its own for the field's response): 1.7 min on 16 vCPUs (AMD EPYC).", "pydefect, finite-size charge corrections, 23 runs: 2 to 5 s each on 4 vCPUs (AMD EPYC), summing to 66 s.", "Its runs, timed or not, include those on the perfect crystal, and the semilocal search for the defect's structures."]}}